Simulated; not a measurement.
{"formula": "HfRh2Cu", "space_group": "Fm-3m", "property": "optical response and colour of a metal", "method": {"name": "r²SCAN", "program": "dft", "known_error": "In our tests on 21 metals, its reflectance near 633 nm missed the measured one by 4 percentage points in the median, but by 19 to 28 in copper, TiN and AuAl₂, and in an earlier test by 38 in VN."}, "notes": ["The spectrum is that of independent particles, without local fields or spin–orbit coupling. The free electrons' damping isn't calculated, but taken as 0.1 eV. The transitions between bands are smeared by 0.1 eV, and their lifetimes, which would smooth peaks and dips, are left out.", "A reflectance is a flat surface's at normal incidence, and the colour is that of its mirror reflection in daylight. They and ε are means over polarisations. The film is free-standing and has that mean ε, and the sunlight is AM1.5G. The sphere is far smaller than the wavelength, and a value for a range is a mean over photon energy. The dip is the lowest clear local minimum from 390 to 750 nm, and its place is only rough.", "r²SCAN puts the filled d bands of Cu too high, so any transitions from them begin too low, in a true metal by some tenths of an eV.", "The lowest plasmon is taken as the first energy at which ε₁ rises through zero with an ε₂ under 2, or under 5 if that zero is sharp. The strongest peak of energy loss can lie far higher. Over 8 eV ε₁ often grazes zero, so the plasmon can be many eV wide, and another zero could have counted. Its energy hasn't been tested against measurement."], "values": {"unscreened_plasma_energy_of_free_electrons_eV": 4.52, "lowest_plasmon_eV": 13.88, "interband_onset_eV": null, "reflectance_percent": {"450 nm": 51, "550 nm": 44, "633 nm": 57, "650 nm": 59}, "permittivity_at_633_nm": {"ε1": -4.3, "ε2": 17}, "dip_in_reflectance": {"wavelength_nm": 560, "reflectance_percent": 43}, "interband_ε2": {"0.5 eV": 27, "0.75 eV": 56, "1 eV": 37, "1.25 eV": 31, "1.5 eV": 36, "2 eV": 16, "3 eV": 16, "5 eV": 10}, "plasmonic_quality_−ε1/ε2_at_633_nm": 0.25, "colour_CIELAB": {"L*": 75, "a*": 5, "b*": -3, "C*": 6}, "sunlight_absorbed_by_an_opaque_piece_percent": 42, "daylight_through_a_10_nm_film_percent": 28, "absorption_of_a_small_sphere_in_water_um2_per_um3": {"400 to 700 nm": 14, "700 to 1350 nm": 4.2}, "mean_interband_ε2_from_800_to_2500_nm": 39}, "structure": {"cell": {"a": 6.189}, "sites": [["Hf", "4a", 0, 0, 0], ["Rh", "8c", 0.25, 0.25, 0.25], ["Cu", "4b", 0.5, 0.5, 0.5]], "relaxed_in": "r²SCAN", "starting_structure": "a calculated one from the Alexandria database"}, "ground_state": {"method": "r²SCAN", "program": "dft", "energy_above_hull_meV_per_atom": 57, "magnetic_order": "none"}, "notes_on_the_results": {"notes": ["The mean ε₁ first rises through zero at 0.55 eV, but with an ε₂ of 46 that is too damped to count as a plasmon. The lowest zero that is sharp, or has little loss, is the plasmon at 13.88 eV.", "Up to 8 eV, the mean ε₂ of the transitions between bands has local peaks of 56 at 0.8 eV, 21 at 2.5 eV, 15 at 4.7 eV and 14 at 5.4 eV. It is already over 1 at 0.3 eV, the lowest energy that is looked at, so no onset is given. A clear window, in which it stays under 1 just above the plasmon, is looked for only where the plasmon lies under 5 eV.", "Between 0.5 and 5 eV, a small sphere of it in water absorbs with its most prominent peak at 4.24 eV, where its cross-section for each volume is 40 μm² per μm³ and ε is 0.13 + 10i. By 5 eV that cross-section has risen further, to 50. The sphere's plasmon needs ε₁ near −3.5 and a small ε₂.", "The remaining notes are on the crystal's structure and ground state.", "The crystal lies 57 meV per atom above another structure of this formula, one from Alexandria in space group P4/mmm."]}, "run_times": {"this_property": ["r²SCAN single point with independent-particle optics (4 atoms, 1,024 k-points, 74 bands, k·p interpolation between the k-points): 38 s on 4 vCPUs (Intel Xeon)."]}}